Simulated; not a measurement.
{"formula": "Sr3B6O11F2", "space_group": "P2_1", "property": "spin–orbit splittings at the band edges", "method": {"name": "r²SCAN with spin–orbit coupling", "program": "dft", "known_error": "In our tests on 11 semiconductors with no atom heavier than tellurium, r²SCAN's split-off energies were typically 5% under the measured ones (in Carrier and Wei, arXiv:cond-mat/0403409), while its gaps are usually too narrow, and its spin splittings have had only one test against measurement (Sakano et al., arXiv:1205.3005)."}, "notes": ["The bands, and so the gap, were made self-consistent with spin–orbit coupling, with no atom moved.", "The remaining notes are on the crystal's structure and ground state.", "The gap in r²SCAN is typically 20 to 30% too narrow, by our tests."], "values": {"r²SCAN_gap_without_the_coupling_eV": 6.08, "r²SCAN_gap_with_the_coupling_eV": 6.08, "valence_top_at": "Γ", "conduction_bottom_at": "Γ", "valence_spin_splitting_meV": 0, "valence_spin_splitting_coefficient_α_eV_Å": "under 0.05", "conduction_spin_splitting_meV": 0, "conduction_spin_splitting_coefficient_α_eV_Å": "under 0.05"}, "structure": {"cell": {"a": 6.386, "b": 8.251, "c": 9.391, "beta": 101.55}, "sites": [["Sr", "2a", 0.0192, 0, 0.2369], ["Sr", "2a", 0.4354, 0.6391, 0.4683], ["Sr", "2a", 0.4536, 0.1555, 0.9474], ["B", "2a", 0.0094, 0.3154, 0.4439], ["B", "2a", 0.0698, 0.6382, 0.1436], ["B", "2a", 0.1044, 0.8607, 0.9369], ["B", "2a", 0.1078, 0.0988, 0.6272], ["B", "2a", 0.27, 0.3782, 0.2101], ["B", "2a", 0.3289, 0.8543, 0.7334], ["O", "2a", 0.0135, 0.1935, 0.7277], ["O", "2a", 0.0518, 0.4772, 0.4487], ["O", "2a", 0.0779, 0.0367, 0.9571], ["O", "2a", 0.0881, 0.292, 0.1628], ["O", "2a", 0.136, 0.7843, 0.079], ["O", "2a", 0.1622, 0.2111, 0.5148], ["O", "2a", 0.1809, 0.7518, 0.6281], ["O", "2a", 0.2726, 0.5435, 0.2003], ["O", "2a", 0.2959, 0.8265, 0.8785], ["O", "2a", 0.3075, 0.0237, 0.692], ["O", "2a", 0.4518, 0.295, 0.2727], ["F", "2a", 0.3357, 0.4404, 0.9021], ["F", "2a", 0.3722, 0.9209, 0.3884]], "relaxed_in": "r²SCAN", "starting_structure": "a measured one from the Crystallography Open Database"}, "ground_state": {"method": "r²SCAN", "program": "dft", "energy_above_hull_meV_per_atom": 0, "magnetic_order": "none"}, "notes_on_the_results": {"notes": ["Without the coupling, neither edge is a threefold level that lies clear of the other bands, so no split-off energy is given.", "Spins at the valence edge: the band's two branches lie within 1 meV of each other. Near Γ they have no splitting that is linear in k, or one with a coefficient under 0.05 eV Å. The fit gives about 0.008, which is too small to be resolved here.", "Spins at the conduction edge: the band's two branches lie within 1 meV of each other. Near Γ they have no splitting that is linear in k, or one with a coefficient under 0.05 eV Å."]}, "run_times": {"this_property": ["r²SCAN+SOC single point with band energies (44 atoms, 24 k-points, with a search for the band edges over many further k-points): 3.8 min on 16 vCPUs (AMD EPYC)."]}}